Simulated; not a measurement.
{"formula": "CsSmSiS4", "space_group": "P2_12_12_1", "property": "point defect", "of": {"defect": "Al on Si's site"}, "method": {"name": "r²SCAN+rVV10 supercell at one k-point, searched from several starting structures in PBEsol, corrected for its size, and set against HSE06's band edges", "program": "VASP 6.6.1, with our DFT code for the band edges and the permittivity, and pydefect 0.10.1 for the correction", "known_error": "Twenty-four acceptors' levels were 0.26 eV from measured ones on average, and mostly too deep, and localised holes were up to 0.8 eV too deep; formation energies were 0.5 eV off for Schottky and Frenkel pairs, nearly all in halides, and a like calculation of neutral oxygen vacancies was 0.8 eV off."}, "notes": ["Charges from +1 to −1 were calculated, in a supercell of 112 atoms whose images lie 13.4 Å apart. There, at one mean-value k-point, away from Γ, VASP relaxed twelve defect structures with PBEsol, and then, with r²SCAN+rVV10, the best at each charge that the defect held. A relaxation stops, often at its first step in the second functional, once it is predicted to gain under 4 meV more in the first or 8 meV in the second, and that gain is counted. One that runs out of steps may have up to 50 meV left. The size correction (after Kumagai and Oba) uses a static permittivity of 6.3 to 11.0 by axis.", "The competing phases have Sm only as trivalent, so a real phase with another valence could raise the defect's least cost.", "This Al has no valence electron left to give once the defect's charge is −1, so at +1 the further holes are on the host's atoms. Only the nearest neighbours are listed, so longer bonds may be left out. HSE06 often makes so wide a gap too narrow, by a few tenths of an eV or, in the widest, by over 2 eV, so levels may lie further from one edge or both than is given, and one just inside the true gap may be missed. The edges' error also passes into the formation energies of charged states, and of those with a shallow or localised carrier.", "The remaining notes are on the crystal's structure and ground state.", "Sm is calculated as trivalent, with its 4f electrons held in the core, so their moment and levels are left out. Its PAW file is pslibrary's, regenerated with an added f projector that was set by agreement with VASP.", "Sm's empty 4f level may really lie below the conduction band, and narrow the gap.", "The gap in r²SCAN+rVV10 is usually too narrow, unless a real 4f level lies inside it."], "caution": "Some of these results are doubtful; see the notes after them.", "values": {"host_band_gap_eV": 3.82, "stable_charges": [1, 0, -1], "transition_levels": [{"charges": "+1/0", "above_valence_band_eV": null, "below_conduction_band_eV": null}, {"charges": "0/-1", "above_valence_band_eV": 0.96, "below_conduction_band_eV": 2.86, "kind": "hole localised at the defect"}], "formation_energy_with_fermi_level_at_valence_band_top_eV": {"+1": 1.07, "0": 1.17, "-1": 2.12}, "formation_energy_with_fermi_level_in_mid_gap_eV": 0.21, "growth_for_these_energies": {"favours_the_defect": "most", "chemical_potentials_from_elements_at_0_K_eV": {"Al": -2.85, "Si": -2.28}, "in_equilibrium_with": ["solid SmS₂ from the Materials Project", "solid CsAlS₂ (structure by analogy)"]}, "unpaired_electrons": {"+1": 0, "0": 1, "-1": 0}, "capture_of_a_carrier": {"charge_before": 0, "captures": "electron", "zero_phonon_line_eV": 2.86, "relaxation_energy_eV": 1.08, "mean_phonon_energy_meV": 29, "huang_rhys_factor": 37.2, "classical_barrier_to_nonradiative_capture_eV": 0.74, "emission_peak_if_radiative_eV": 1.78, "emission_width_at_300_K_eV": 0.58}}, "structure": {"cell": {"a": 6.378, "b": 6.708, "c": 17.629}, "sites": [["Cs", "4a", -0.0032, 0.0098, 0.0325], ["Sm", "4a", 0.2069, 0.5164, 0.728], ["Si", "4a", 0.2109, 0.0182, 0.3353], ["S", "4a", 0.0517, 0.5147, 0.0933], ["S", "4a", 0.0698, 0.7489, 0.8564], ["S", "4a", 0.1061, 0.246, 0.8482], ["S", "4a", 0.1181, 0.0651, 0.221]], "relaxed_in": "r²SCAN+rVV10", "starting_structure": "a measured one from the Crystallography Open Database"}, "ground_state": {"method": "r²SCAN+rVV10", "program": "our DFT code", "energy_above_hull_meV_per_atom": 0, "magnetic_order_without_4f_moments": "none"}, "notes_on_the_results": {"notes": ["Aligned by the mean electrostatic potential, HSE06's valence-band top lies 0.41 eV below r²SCAN+rVV10's, and its conduction-band bottom 0.23 eV above r²SCAN+rVV10's, whose gap is 3.17 eV with the supercell's settings. The 4f electrons of Sm are held in the core, so any band edge, level or trapping that they would bring is left out. Unless it is said below, a deep level stays put while those edges move, so its depth changes by that edge's shift.", "The level (+1/0) isn't settled, since if the localised hole comes out too deep, it comes out too near the valence band. The crossing (+1/−1) doesn't depend on that, and lies 0.52 eV above the valence-band top. At the level (0/−1) the hole is localised on a pair of S that were 3.48 Å apart. Its energy is taken from the orbital that it empties, in the distorted cell with that orbital filled, since r²SCAN would spread it out, and moves with the valence-band top from r²SCAN to HSE06.", "At a charge of −1, it has 4 S at 2.20 to 2.25 Å, where Si had 4 S at 2.10 to 2.13 Å. At a charge of +1, it has 4 S at 2.13 to 2.27 Å, where Si had 4 S at 2.10 to 2.13 Å, and lies 0.4 Å off the site, and 2 S atoms have moved 0.7 to 1.0 Å off their sites, and two S have formed a bond of 2.16 Å. At a charge of 0 the defect has the localised hole. It is shared by two S, which close from 3.48 to 2.97 Å and hold 45% and 39% of its orbital.", "At a charge of 0 the defect can capture an electron from the conduction-band bottom, which frees 2.86 eV. The atoms then move, by 5.8 amu^½ Å in mass-weighted distance, and give 1.08 eV to phonons, so the emission peaks at 1.78 eV. Of that relaxation, 0.17 eV is the correction for the cell's size, mostly for the ions' polarisation beyond it. The motion and its forces are only those within the cell. By the forces that set off that motion, the phonons' mean energy is 29 meV, and so the Huang–Rhys factor is 37. That makes the band 0.42 eV wide at half its height in the cold, and 0.58 eV at 300 K. The two states' parabolas cross 0.74 eV up, which is the classical barrier to capture without light. Any error in HSE06's gap passes into these energies. Stiff modes rule the phonons' mean energy, so the Huang–Rhys factor is a lower bound. In our tests in GaN, this method's emission peaks were 0.15 to 0.9 eV too low.", "By this method a hole also traps itself in the perfect crystal, by 0.36 eV, so no more than the rest of its depth binds it to the defect.", "These numbers aren't settled, and are only for information. Counted from the valence-band top, the runs put the level (+1/0) at 0.09 eV.", "With the Fermi level less than 1.70 eV below the conduction-band bottom its energy is below zero, so it would form until it had pushed the Fermi level back."]}, "run_times": {"this_property": ["Our DFT code, r²SCAN single point, 2 runs (28 atoms): 24 s (12 k-points) and 89 s (60 k-points) on 4 vCPUs (Intel Xeon).", "Our DFT code, r²SCAN single point with band energies, 3 runs (28 atoms): from 26 s (12 k-points, bands at 13 k-points) to 70 s (36 k-points, bands at 4 k-points) on 4 vCPUs, summing to 2.3 min.", "Our DFT code, HSE06 single point with band energies (28 atoms, 8 k-points, bands at 2 k-points): 3.4 min on 32 vCPUs (Intel Xeon).", "Our DFT code, r²SCAN DFPT Γ-point phonons, permittivity and Born charges with their ground state (28 atoms, 12 k-points, 72-point k-mesh for the field's response in a reduced basis): 9.1 min on 16 vCPUs (AMD EPYC).", "pydefect, finite-size charge corrections, 19 runs: 2 to 5 s each on 4 vCPUs, summing to 50 s.", "Its runs, timed or not, include those on the perfect crystal, and any on an element, but not those behind its hull of competing phases."]}}